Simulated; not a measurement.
{"formula": "BaYTe2", "space_group": "R3m", "property": "relaxed structure and formation energy", "method": {"name": "r²SCAN+rVV10", "program": "dft"}, "notes": ["A learned potential took the relaxation's first steps, and DFT finished it. No distortion of lower symmetry was looked for, except any that an order of spins or orbitals brings, so the crystal may be unstable against one.", "The values with spin–orbit coupling rest on a further run, with no atom moved. All the others leave it out.", "The hull is built from a list of measured and predicted phases of these elements, in the same method. Most of those were relaxed by a learned potential and then loosely by DFT, which in a few left the potential's cell as it was.", "In our tests the cohesive energies of 22 transition metals missed by 0.4 eV per atom on average, and a compound carries its elements' errors in proportion.", "The states at the Fermi level are averaged over about 0.1 eV.", "A label such as Te1 counts that element's sites, in the structure's order.", "The formation energy is relative to bcc Ba, hcp Y (ferromagnetic in r²SCAN+rVV10, unlike the real metal; the moments lower that metal by about 40 meV per Y atom) and trigonal Te."], "caution": "Some of these results are doubtful; see the notes after them.", "structure": {"cell": {"a": 4.456, "c": 24.37}, "sites": [["Ba", "3a", 0, 0, 0], ["Y", "3a", 0, 0, 0.1721], ["Te", "3a", 0, 0, 0.575], ["Te", "3a", 0, 0, 0.7649]], "relaxed_in": "r²SCAN+rVV10", "before_relaxation": {"source": "a calculated one from the Alexandria database", "space_group": "R3m", "cell": {"a": 4.5, "c": 24.481}, "sites": [["Ba", "3a", 0, 0, 0], ["Y", "3a", 0, 0, 0.1723], ["Te", "3a", 0, 0, 0.5747], ["Te", "3a", 0, 0, 0.7654]]}}, "values": {"formation_energy_eV_per_atom": -1.771, "energy_above_hull_meV_per_atom": 74, "cohesive_energy_eV_per_atom": 4.67, "band_gap_eV": 0.0, "states_at_fermi_level_per_eV_per_atom": 0.67, "unenhanced_sommerfeld_coefficient_mJ_per_K2_per_mol_of_atoms": 1.58, "density_g_per_cm3": 5.72, "volume_Å3_per_atom": 34.92, "magnetic_order": "none", "formation_energy_with_spin_orbit_eV_per_atom": -1.764, "band_gap_with_spin_orbit_eV": 0.0, "states_at_fermi_level_with_spin_orbit_per_eV_per_atom": 0.67, "dimensions_of_bonding": 3, "is_polar": true, "nearest_neighbours_Å": {"Y–Te": 3.08, "Ba–Te": 3.41}, "neighbours": {"Ba": "6 Te (3 at 3.41 and 3 at 3.51 Å) [BaTe₆ trigonal prism]", "Y": "6 Te (3 at 3.08 and 3 at 3.14 Å) [YTe₆ octahedron]", "Te1": "3 Y at 3.08 Å and 3 Ba at 3.41 Å", "Te2": "3 Y at 3.14 Å and 3 Ba at 3.51 Å"}, "lowest_mixture_of_other_formulas": [{"formula": "BaTe", "space_group": "Fm-3m", "share_of_atoms": 0.5, "formation_energy_eV_per_atom": -2.114, "structure_is_from": "the Materials Project"}, {"formula": "YTe", "space_group": "P6_3/mmc", "share_of_atoms": 0.5, "formation_energy_eV_per_atom": -1.578, "structure_is_by_analogy": true}], "energy_above_that_mixture_meV_per_atom": 74}, "notes_on_the_results": {"notes": ["Through its 6 Te, Ba shares a face with 1 Y, edges with 6 Ba and 3 Y, and corners with 9 Y. Through its 6 Te, Y shares a face with 1 Ba, edges with 3 Ba and 6 Y, and corners with 9 Ba.", "Another structure of this formula, one from Alexandria in space group R-3m, lies 50 meV per atom below the crystal. That structure has a formation energy of −1.822 eV per atom and 34.7 Å³ per atom, and is listed with 4 atoms in its primitive cell. On its own mesh of k-points, that structure's gap is zero in r²SCAN+rVV10.", "The YTe in the mixture lies 35 meV per atom below a measured form, which is in space group Fm-3m (COD 9008769).", "No lower state came from starting with parallel or opposed spins. The first, coarse run had moments, which died in the relaxation."], "on_the_method": {"known_error": "On compounds with a large volume per atom in our tests, it missed measured formation enthalpies by 0.06 eV per atom and volumes by 1.7% on average. Its competing phases and elements may have used any of our builds. Put on one zero, their energies agreed within 0.13 meV per atom in nine of ten, but about one magnetic run in fifty ended in another state."}}, "run_times": {"relaxation_and_ground_state": ["The learned potential PET-MAD, first guess at the structure, which DFT may not use (4 atoms): 8 s on 4 vCPUs (AMD EPYC).", "r²SCAN+rVV10 single point, 6 runs: from 7 s (4 atoms, 64 k-points, spin-polarised) to 18 s (4 atoms, 256 k-points, spin-polarised, light settings) on 4 vCPUs (Intel Xeon), summing to 77 s.", "r²SCAN+rVV10 single point, 2 runs (8 atoms, 128 k-points, spin-polarised, light settings): 6 to 11 s each on 16 vCPUs.", "r²SCAN+rVV10 relaxation, 3 runs (4 atoms): from 9 s (338 k-points, spin-polarised, 6 steps) to 13 s (1,728 k-points, 4 steps) on 16 vCPUs, summing to 35 s.", "r²SCAN+rVV10 single point with band energies (4 atoms, 392 k-points, bands at 180 k-points): 35 s on 4 vCPUs (Intel Xeon).", "r²SCAN+rVV10 single point with density of states (4 atoms, 1,323 k-points): 9 s on 16 vCPUs (Intel Xeon).", "r²SCAN+rVV10+SOC single point with density of states (4 atoms, 1,323 k-points): 12 s on 16 vCPUs (AMD EPYC).", "Together these used 27 vCPU-minutes."]}}